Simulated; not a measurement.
{"material": "amorphous SiO₂/largely crystalline HfO₂ with an oxide layer of 50% Dy and 50% Lu", "family": "dipole layers between amorphous silica and largely crystalline hafnia", "design": {"dopant": "Lu", "codopant": "Dy", "share": 50}, "added_cations_1e14_per_cm2": {"Dy": 3.63, "Lu": 3.63}, "method": "Learned potentials made this structure. NEP89 quenched the two films, and PET-MAD relaxed them, and then, with every mass set to 25 u, melted the middle of the stack at 5000 K, held it at 3200 K for 4.5 ps, cooled it to 1400 K in 9 ps and then to 100 K, and relaxed it. r²SCAN in our DFT code at 500 eV (PAW, Γ point, dipole correction) then relaxed it for up to 12 steps, towards 0.12 eV/Å. Atoms tagged 0 stayed where the potentials put them, and those tagged 2 moved as one body. The undoped stacks' and crystalline oxides' values were calculated beforehand in our DFT code, with the same PAW files. A threshold shift is the vacuum step of a blank, which is the same stack with a layer of HfO₂, less this stack's. The learned potential is poor for open 4f shells, so it melted Y in place of Dy, and only the DFT relaxation tells the two apart. There Dy is trivalent, with its 4f electrons held in the core, so their levels are left out of the gap.", "check_against_measurements": "This method missed its check: for six elements, differences between mean shifts were 0.32 V off, where 0.25 was allowed and predicting no change gives 0.44. That supports a large change's direction, and not its size. The other quantities are unchecked. Measured with Dy alone, in other stacks: about −0.25 V from a 1 nm cap, of which an unknown share reached the interface (Van Elshocht et al., Journal of Vacuum Science and Technology B 27, 209, 2009). No measured shift was compared for Lu.", "limits": "There is no silicon channel, gate metal or fixed charge, and the layer was put at the interface by hand. The potentials have no explicit long-range electrostatics. PET-MAD's energies favour large dipoles more than r²SCAN's do, so it probably exaggerates differences between layers. The slab's free faces can set its gap. The melt's height is fixed by an assumed volume for each oxide, which the added thickness mostly repeats.", "note": "This is one small glass. Its step scatters from glass to glass by 0.6 to 1.2 V, depending on the layer, so only the mean of many is a prediction. A state's shares are as our DFT code divides it among the atoms, and another division would give other shares.", "caution": "Some of these results are doubtful; see the notes after them.", "zero_of_the_shifts": "The blank only adds HfO₂ to HfO₂, which should shift nothing, yet its vacuum step lies 0.26 ± 0.05 V from that of the stack with no layer, for an unknown cause. So the zero of these shifts is unsure by about that much, and those from the blank were mostly more negative than the measured ones.", "threshold_shift_of_all_cells_V": {"mean": -0.386, "standard_error": 0.072, "cells": 128, "mean_from_the_stack_with_no_layer": -0.121}, "r2SCAN": {"vacuum_step_hafnia_less_silica_eV": 0.721, "slab_gap_eV": 3.091, "highest_filled_state_shares": {"O": 0.96, "Si": 0.0, "Hf": 0.04, "Lu": 0.0, "Dy": 0.0}, "lowest_empty_state_shares": {"O": 0.58, "Si": 0.09, "Hf": 0.18, "Lu": 0.04, "Dy": 0.11}, "threshold_shift_V": -1.605, "largest_force_left_eV_per_angstrom": 0.115, "dopants": {"Dy": {"effective_coordination_number": 5.18, "oxygen_bond_angstrom": 2.271, "share_of_its_oxygens_on_Si": 0.17, "share_of_its_oxygens_on_Hf": 0.83}, "Lu": {"effective_coordination_number": 5.66, "oxygen_bond_angstrom": 2.233, "share_of_its_oxygens_on_Si": 0.35, "share_of_its_oxygens_on_Hf": 0.6}}, "Si_O_Si_bridges": 43, "oxygens_on_one_Si": 10, "O_O_bonds": 0}, "structure_from_the_learned_potentials": {"cell_angstrom": [10.5, 10.5, 29.0], "elements": "O Si O O O O Si O O O Si O O Si O O Si Si Si O O Si O O O Si Si O Si O O O Si O O Si Si O O Si O Si O Si O O O O Si Si O O Si O O Si O O Si O O O O O O O Si O O O Si O O O Hf O O O O O Hf O O Hf O O Hf O O O Hf O O O Hf O O O Hf O Hf O O O O O O O O O O O Hf O O Hf Hf Hf O O Hf O O Hf Hf Hf Hf Hf Hf Hf O O O Hf Hf Hf O O O O O O Hf O Lu O O Dy O Dy O Lu O Lu O O Dy Dy O O O O Lu O", "tags": "01001000101100110111010010110011010010011000100000010010000101110110111111221222111211221221211221211122211212222211212222212122211111112111121211111111111111111111", "positions_angstrom": [[7.891, 5.193, 6.287], [9.275, 1.871, 10.258], [6.822, 0.282, 8.017], [1.609, 0.13, 7.967], [1.82, 1.394, 10.268], [0.536, 1.276, 5.846], [8.693, 3.921, 6.951], [8.406, 7.182, 7.988], [0.822, 1.454, 15.631], [0.491, 7.145, 7.88], [8.821, 4.687, 10.07], [7.747, 1.844, 9.826], [2.058, 3.404, 5.337], [9.74, 7.282, 8.927], [9.648, 6.093, 10.073], [7.242, 9.245, 9.97], [4.563, 2.6, 8.225], [0.866, 10.315, 15.485], [3.063, 4.939, 11.53], [7.349, 4.815, 10.745], [5.439, 8.671, 7.72], [8.699, 9.361, 10.685], [3.94, 5.146, 5.198], [1.858, 6.798, 5.607], [2.818, 5.426, 9.988], [4.308, 0.776, 5.897], [5.927, 5.583, 10.941], [2.39, 9.523, 11.331], [6.03, 9.64, 8.87], [7.02, 7.79, 5.814], [4.691, 8.859, 12.314], [3.892, 1.238, 12.086], [7.302, 1.797, 8.283], [9.786, 8.731, 9.633], [4.41, 7.724, 5.452], [0.564, 7.515, 6.284], [5.468, 7.629, 13.136], [9.622, 7.086, 5.656], [4.414, 2.258, 5.148], [3.162, 2.063, 10.969], [9.435, 0.421, 11.018], [1.221, 1.483, 8.769], [6.127, 2.892, 8.323], [3.434, 6.524, 5.934], [4.694, 4.818, 11.704], [3.928, 3.719, 7.271], [5.436, 10.142, 5.539], [4.317, 1.161, 7.488], [8.194, 6.815, 6.408], [3.628, 3.622, 5.682], [8.135, 2.38, 6.999], [2.167, 5.471, 12.757], [0.884, 2.815, 6.266], [3.536, 6.479, 7.544], [10.126, 1.611, 8.935], [1.424, 10.497, 6.345], [8.848, 4.271, 8.512], [2.868, 0.084, 5.609], [5.616, 8.594, 6.103], [10.468, 9.823, 16.766], [0.703, 9.109, 6.026], [6.213, 6.832, 11.924], [2.506, 3.389, 11.668], [4.812, 10.033, 9.901], [10.112, 3.799, 6.178], [4.007, 2.594, 9.718], [3.828, 6.406, 9.132], [1.507, 2.741, 7.782], [5.369, 5.919, 9.444], [9.002, 8.722, 12.099], [3.836, 9.091, 10.872], [3.69, 7.784, 9.939], [8.24, 6.373, 17.714], [8.403, 0.732, 15.415], [10.093, 0.626, 22.322], [8.346, 10.01, 22.036], [0.583, 1.815, 18.368], [6.594, 9.688, 23.847], [8.344, 7.286, 21.844], [8.341, 2.036, 21.836], [1.276, 3.678, 13.574], [2.448, 3.974, 15.202], [3.926, 3.263, 19.013], [4.842, 8.54, 23.425], [9.202, 7.464, 15.279], [4.269, 7.796, 16.817], [1.342, 8.542, 23.428], [1.342, 4.763, 22.038], [6.534, 8.387, 14.099], [4.842, 10.011, 22.033], [8.342, 3.287, 23.422], [6.6, 1.13, 20.133], [8.343, 4.761, 22.036], [1.511, 8.766, 19.089], [8.295, 5.443, 19.45], [3.094, 1.995, 23.792], [3.097, 7.246, 23.8], [7.491, 0.532, 12.95], [6.593, 5.875, 22.327], [3.156, 0.621, 20.242], [6.834, 0.333, 16.88], [7.161, 5.36, 15.309], [4.84, 4.763, 22.037], [6.589, 7.247, 23.795], [6.592, 1.995, 23.79], [7.455, 8.887, 16.816], [9.944, 4.213, 14.004], [4.839, 7.287, 21.84], [5.036, 5.143, 16.914], [4.84, 2.037, 21.836], [10.089, 1.994, 23.795], [1.342, 10.012, 22.035], [3.092, 0.626, 22.321], [1.339, 7.289, 21.846], [5.335, 10.246, 18.195], [8.474, 1.737, 19.808], [8.344, 8.539, 23.426], [9.747, 1.96, 16.837], [3.091, 9.688, 23.848], [1.339, 2.039, 21.838], [4.841, 3.287, 23.422], [10.094, 9.686, 23.851], [10.09, 7.244, 23.804], [9.424, 8.102, 17.063], [10.092, 5.877, 22.33], [1.383, 6.781, 19.268], [1.341, 3.29, 23.424], [6.594, 0.624, 22.32], [3.091, 5.878, 22.329], [3.859, 9.759, 16.802], [2.342, 9.682, 15.487], [3.111, 6.077, 20.16], [2.576, 5.388, 17.86], [6.275, 3.659, 15.98], [4.42, 5.143, 18.987], [4.753, 1.41, 19.282], [6.592, 4.436, 23.85], [8.559, 3.56, 19.063], [6.16, 2.603, 14.311], [10.151, 6.028, 20.075], [0.087, 3.808, 16.84], [10.092, 4.435, 23.852], [1.406, 0.23, 19.382], [3.09, 4.436, 23.852], [9.288, 5.195, 15.816], [4.648, 6.756, 14.226], [0.151, 9.843, 14.103], [5.445, 0.568, 13.426], [5.904, 2.201, 17.397], [8.377, 2.311, 13.85], [8.244, 3.195, 16.035], [0.782, 10.466, 12.192], [9.506, 3.376, 10.884], [8.484, 9.315, 14.05], [8.417, 0.878, 18.013], [10.038, 0.514, 20.24], [2.11, 3.102, 17.306], [3.184, 6.063, 15.818], [2.936, 0.821, 17.795], [0.605, 1.913, 12.913], [0.42, 6.856, 17.454], [5.222, 10.485, 15.544], [6.293, 7.154, 16.027], [6.334, 5.538, 19.865]]}, "structure_after_r2SCAN": {"cell_angstrom": [10.5, 10.5, 29.0], "elements": "O Si O O O O Si O O O Si O O Si O O Si Si Si O O Si O O O Si Si O Si O O O Si O O Si Si O O Si O Si O Si O O O O Si Si O O Si O O Si O O Si O O O O O O O Si O O O Si O O O Hf O O O O O Hf O O Hf O O Hf O O O Hf O O O Hf O O O Hf O Hf O O O O O O O O O O O Hf O O Hf Hf Hf O O Hf O O Hf Hf Hf Hf Hf Hf Hf O O O Hf Hf Hf O O O O O O Hf O Lu O O Dy O Dy O Lu O Lu O O Dy Dy O O O O Lu O", "tags": "01001000101100110111010010110011010010011000100000010010000101110110111111221222111211221221211221211122211212222211212222212122211111112111121211111111111111111111", "positions_angstrom": [[7.891, 5.193, 6.287], [9.289, 1.877, 10.229], [6.822, 0.282, 8.017], [1.609, 0.13, 7.967], [1.811, 1.404, 10.26], [0.536, 1.276, 5.846], [8.693, 3.921, 6.951], [8.406, 7.182, 7.988], [1.128, 1.654, 15.277], [0.491, 7.145, 7.88], [8.841, 4.683, 10.068], [7.755, 1.87, 9.815], [2.058, 3.404, 5.337], [9.74, 7.282, 8.927], [9.656, 6.095, 10.067], [7.247, 9.221, 9.954], [4.563, 2.6, 8.225], [1.178, 10.488, 15.237], [3.125, 4.991, 11.638], [7.369, 4.758, 10.725], [5.439, 8.671, 7.72], [8.711, 9.372, 10.658], [3.94, 5.146, 5.198], [1.858, 6.798, 5.607], [2.833, 5.574, 10.122], [4.308, 0.776, 5.897], [5.954, 5.539, 10.879], [2.476, 9.457, 11.242], [6.03, 9.64, 8.87], [7.02, 7.79, 5.814], [4.862, 8.947, 12.245], [3.836, 1.307, 12.077], [7.302, 1.797, 8.283], [9.785, 8.743, 9.58], [4.41, 7.724, 5.452], [0.564, 7.515, 6.284], [5.67, 7.684, 12.987], [9.622, 7.086, 5.656], [4.414, 2.258, 5.148], [3.123, 2.125, 10.954], [9.463, 0.403, 10.888], [1.221, 1.483, 8.769], [6.127, 2.892, 8.323], [3.434, 6.524, 5.934], [4.758, 4.78, 11.697], [3.928, 3.719, 7.271], [5.436, 10.142, 5.539], [4.317, 1.161, 7.488], [8.194, 6.815, 6.408], [3.628, 3.622, 5.682], [8.135, 2.38, 6.999], [2.369, 5.433, 12.979], [0.884, 2.815, 6.266], [3.536, 6.479, 7.544], [10.127, 1.656, 8.887], [1.424, 10.497, 6.345], [8.848, 4.271, 8.512], [2.868, 0.084, 5.609], [5.616, 8.594, 6.103], [10.865, 10.044, 16.595], [0.703, 9.109, 6.026], [6.283, 6.881, 11.7], [2.473, 3.456, 11.645], [4.846, 10.138, 9.875], [10.112, 3.799, 6.178], [3.968, 2.644, 9.698], [3.874, 6.403, 9.142], [1.507, 2.741, 7.782], [5.365, 5.761, 9.367], [9.132, 8.773, 12.058], [3.96, 9.117, 10.852], [3.962, 7.819, 9.886], [8.405, 6.643, 17.531], [8.728, 0.913, 15.178], [10.25, 0.659, 22.017], [8.502, 10.043, 21.73], [0.839, 1.928, 18.1], [6.75, 9.721, 23.542], [8.501, 7.319, 21.538], [8.498, 2.07, 21.53], [1.463, 3.446, 13.659], [2.924, 3.841, 15.086], [4.198, 3.33, 18.773], [4.999, 8.574, 23.119], [9.578, 7.63, 15.106], [4.476, 7.892, 16.518], [1.498, 8.575, 23.122], [1.498, 4.797, 21.732], [6.795, 8.33, 13.94], [4.999, 10.044, 21.727], [8.499, 3.321, 23.116], [6.787, 1.207, 19.81], [8.5, 4.794, 21.73], [1.503, 8.767, 18.769], [8.464, 5.61, 19.226], [3.25, 2.028, 23.486], [3.254, 7.28, 23.495], [7.66, 0.633, 12.789], [6.749, 5.908, 22.021], [3.287, 0.615, 19.93], [7.084, 0.501, 16.663], [7.466, 5.536, 15.109], [4.997, 4.796, 21.731], [6.746, 7.28, 23.49], [6.748, 2.029, 23.484], [7.835, 9.075, 16.437], [10.241, 4.273, 13.854], [4.995, 7.321, 21.535], [5.324, 5.263, 16.708], [4.997, 2.07, 21.53], [10.246, 2.027, 23.489], [1.499, 10.045, 21.73], [3.249, 0.659, 22.015], [1.496, 7.323, 21.54], [5.612, 10.313, 17.895], [8.633, 1.895, 19.524], [8.501, 8.573, 23.121], [10.02, 2.105, 16.564], [3.248, 9.721, 23.542], [1.496, 2.072, 21.532], [4.998, 3.321, 23.116], [10.251, 9.72, 23.546], [10.246, 7.278, 23.498], [9.768, 8.264, 16.887], [10.249, 5.911, 22.024], [1.562, 6.776, 18.976], [1.497, 3.323, 23.118], [6.751, 0.658, 22.014], [3.248, 5.911, 22.023], [4.153, 9.852, 16.482], [2.674, 9.938, 15.126], [3.282, 6.128, 19.884], [2.821, 5.455, 17.592], [6.556, 3.824, 15.726], [4.64, 5.232, 18.749], [4.894, 1.436, 19.043], [6.748, 4.469, 23.544], [8.707, 3.731, 18.776], [6.412, 2.806, 14.033], [10.356, 6.05, 19.794], [0.437, 3.909, 16.511], [10.248, 4.468, 23.546], [1.52, 0.262, 19.06], [3.247, 4.469, 23.546], [9.612, 5.38, 15.64], [4.832, 6.76, 13.985], [0.353, 9.895, 13.979], [5.626, 0.853, 13.245], [6.16, 2.322, 17.073], [8.669, 2.432, 13.594], [8.513, 3.353, 15.808], [0.809, 10.391, 12.026], [9.518, 3.373, 10.874], [8.64, 9.438, 14.036], [8.686, 1.034, 17.737], [10.19, 0.606, 19.92], [2.434, 3.162, 17.142], [3.428, 6.021, 15.479], [3.233, 0.902, 17.509], [0.494, 1.889, 12.726], [0.558, 6.77, 17.142], [5.55, 10.584, 15.254], [6.576, 7.254, 15.935], [6.506, 5.652, 19.64]]}, "notes_on_the_results": {"known_limit": "Where our DFT code holds a lanthanide's 4f shell in the core, it uses pslibrary's PAW files with an added f projector. That projector was set by agreement with VASP, so a repeat in VASP isn't wholly independent. "}, "run_times": ["melt and quench of 2 cells with the learned potential PET-MAD, 64 runs (164 atoms): 3,044 to 5,144 s each on 4 vCPUs (AMD EPYC).", "r²SCAN relaxation in our DFT code, 128 runs (164 atoms): 127 to 1,263 s each on 16 vCPUs (AMD EPYC, Intel Xeon).", "HSE06 single point in our DFT code, 4 runs (164 atoms): 567 to 900 s each on 16 vCPUs (AMD EPYC)."]}